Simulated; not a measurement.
{"formula": "GdIn3", "space_group": "Pm-3m", "property": "relaxed structure and ground state", "method": {"name": "AM05", "program": "VASP 6.6.1", "in_general": "The crystal is relaxed with density functional theory in VASP, a plane-wave PAW code, using AM05, a GGA functional, with spin. DFT starts from a learned potential's guess (PET-MAD or PET-OMat) where that lies near the starting structure, and from the starting structure too where the guess goes far. A few collinear magnetic orders are tried wherever a moment survives, and the relaxation keeps the starting symmetry unless such an order lowers it. All this is at 0 K, for perfectly ordered crystals, without zero-point energy, spin–orbit coupling, a Hubbard U or long-range dispersion forces. VASP gives the energies, forces and stresses, and our own optimiser moves the atoms and the cell, with the stress corrected for the finite cutoff."}, "structure": {"cell": {"a": 4.589}, "sites": [["Gd", "1a", 0, 0, 0], ["In", "3c", 0, 0.5, 0.5]], "relaxed_in": "AM05", "starting_structure": "a calculated one from the Materials Project", "before_relaxation": {"space_group": "Pm-3m", "cell": {"a": 4.639}, "sites": [["Gd", "1a", 0, 0, 0], ["In", "3c", 0, 0.5, 0.5]]}}, "values": {"volume_Å3_per_atom": 24.17, "density_g_per_cm3": 8.62, "formation_energy_eV_per_atom": -0.495, "band_gap_eV": 0.0, "magnetic_order": "antiferromagnetic", "net_spin_moment_μB_per_formula_unit": 0.0, "largest_atomic_spin_moment_μB": 6.98}, "notes_on_the_results": {"notes": ["Relaxed GdIn₃: space group Pm-3m, 4 atoms in the primitive cell, 24.17 Å³ per atom, 8.62 g/cm³", "Neighbours: Gd has 12 In at 3.25 Å [cuboctahedron]. In has 4 Gd at 3.25 Å and 8 In at 3.25 Å [cuboctahedron].", "Formation energy: −0.495 eV per atom, from hcp Gd (space group P6_3/mmc, antiferromagnetic in AM05, unlike the real metal) and tetragonal In (space group I4/mmm).", "Magnetism: antiferromagnetic, with no net moment. Spins are opposed in 1/3 of the Gd–Gd pairs at 4.59 Å and in 2/3 at 6.49 Å. The spins form alternating (100) layers, 4.6 Å apart. The moments within atomic spheres, whose radii are about 0.4 of each atom's shortest bond and so grow with it, are Gd ±6.98 μB.", "This is the lowest state found from four collinear starts. On the structure relaxed from parallel spins, rougher runs with fewer k-points give the states these energies in meV per Gd, by the share of Gd–Gd pairs that are opposed: this order (1/3 at 4.59 Å), −17.1; 2/3 at 4.59 Å, −16.1; all at 4.59 Å, −1.8; parallel, 0. With the full k-points, and relaxed only where that promised a gain, this state lies 11.7 meV per Gd below parallel spins. Relaxing this order promised next to no gain, so its structure is the one to which the parallel start relaxed.", "Band gap (AM05): none, so it is a metal. The density of states at the Fermi level, averaged over about 0.1 eV, is 0.56 per eV per atom."]}, "run_times": {"this_calculation": ["VASP, AM05 single point, 6 runs (spin-polarised): from 20 s (4 atoms, 54 k-points, light settings) to 4.3 min (8 atoms, 512 k-points) on 16 vCPUs, summing to 9.8 min.", "The learned potential PET-OMat, finite-difference Hessian to precondition DFT's relaxation, 2 runs (4 atoms): 6 to 9 s each on 4 vCPUs (AMD EPYC).", "VASP, AM05 relaxation, 2 runs (4 atoms, spin-polarised, 3 steps): 1.7 min (256 k-points) and 5.2 min (1,024 k-points) on 16 vCPUs.", "VASP, AM05 single point with band energies (8 atoms, 512 k-points, bands at 65 k-points, spin-polarised): 18 min on 16 vCPUs (AMD EPYC).", "Together these used 9.3 vCPU-hours."]}}